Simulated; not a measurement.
{"material": "amorphous SiO₂/largely crystalline HfO₂ with an oxide layer of 75% Sr and 25% Tc", "family": "dipole layers between amorphous silica and largely crystalline hafnia", "design": {"dopant": "Tc", "codopant": "Sr", "share": 75}, "added_cations_1e14_per_cm2": {"Sr": 5.44, "Tc": 1.81}, "method": "Learned potentials made this structure. NEP89 quenched the two films, and PET-MAD relaxed them, and then, with every mass set to 25 u, melted the middle of the stack at 5000 K, held it at 3200 K for 4.5 ps, cooled it to 1400 K in 9 ps and then to 100 K, and relaxed it. r²SCAN at 500 eV (PAW, Γ point, dipole correction) then relaxed it for up to 12 steps, towards 0.12 eV/Å. Atoms tagged 0 stayed where the potentials put them, and those tagged 2 moved as one body. The undoped stacks' and crystalline oxides' values were calculated beforehand in the DFT code, with the same PAW files. A threshold shift is the vacuum step of a blank, which is the same stack with a layer of HfO₂, less this stack's. In trials with Tc alone, no chain of bonds joined the silica to the hafnia in 8 of 11 cells. The shift of such a cell is that of two separate faces with the oxide between them, and not of a bonded gate stack.", "check_against_measurements": "This method missed its check: for six elements, differences between mean shifts were 0.32 V off, where 0.25 was allowed and predicting no change gives 0.44. That supports a large change's direction, and not its size. The other quantities are unchecked. Measured with Sr alone, in other stacks: the most negative of five caps of unknown dose (Kirsch et al., Applied Physics Letters, 2008), whose shifts were 0.25 to 0.6 V in size (Sivasubramani et al., VLSI Symposium 2007). No measured shift was compared for Tc.", "limits": "There is no silicon channel, gate metal or fixed charge, and the layer was put at the interface by hand. The potentials have no explicit long-range electrostatics. PET-MAD's energies favour large dipoles more than r²SCAN's do, so it probably exaggerates differences between layers. The slab's free faces can set its gap. The melt's height is fixed by an assumed volume for each oxide, which the added thickness mostly repeats.", "note": "This is one small glass. Its step scatters from glass to glass by 0.6 to 1.2 V, depending on the layer, so only the mean of many is a prediction. A state's shares are as the DFT code divides it among the atoms, and another division would give other shares.", "zero_of_the_shifts": "The blank only adds HfO₂ to HfO₂, which should shift nothing, yet its vacuum step lies 0.26 ± 0.05 V from that of the stack with no layer, for an unknown cause. So the zero of these shifts is unsure by about that much, and those from the blank were mostly more negative than the measured ones.", "threshold_shift_of_all_cells_V": {"mean": -0.883, "standard_error": 0.09, "cells": 110, "mean_from_the_stack_with_no_layer": -0.602}, "r2SCAN": {"vacuum_step_hafnia_less_silica_eV": -0.831, "slab_gap_eV": 1.225, "highest_filled_state_shares": {"O": 0.96, "Si": 0.0, "Hf": 0.04, "Tc": 0.0, "Sr": 0.0}, "lowest_empty_state_shares": {"O": 0.5, "Si": 0.01, "Hf": 0.0, "Tc": 0.49, "Sr": 0.0}, "threshold_shift_V": -1.03, "largest_force_left_eV_per_angstrom": 0.366, "dopants": {"Sr": {"effective_coordination_number": 4.85, "oxygen_bond_angstrom": 2.529, "share_of_its_oxygens_on_Si": 0.42, "share_of_its_oxygens_on_Hf": 0.54}, "Tc": {"effective_coordination_number": 4.04, "oxygen_bond_angstrom": 1.73, "share_of_its_oxygens_on_Si": 0.12, "share_of_its_oxygens_on_Hf": 0.38}}, "Si_O_Si_bridges": 44, "oxygens_on_one_Si": 10, "O_O_bonds": 0}, "structure_from_the_learned_potentials": {"cell_angstrom": [10.5, 10.5, 30.0], "elements": "O O O O Si O Si O O O O O Si O O Si Si Si O Si Si O O O Si O Si O O Si O O O Si O O O O O Si Si O O Si O O O O O Si Si O O O O O O Si Si O Si O O O Si Si O O Si O O Si O Hf Hf O O O O O O O O O O O O Hf O O Hf Hf O O O Hf Hf O O Hf O Hf Hf O Hf Hf Hf Hf O O Hf O Hf O O O O O O O O O O Hf O O O O Hf Hf Hf Hf O O O O Hf O Hf O O Hf O O Tc O O Sr O O Tc O O Sr O O O O O Sr O Sr O Sr Sr", "tags": "010011110010000101000110111100010010000011101100100010111111000110101101212112222211122112221222111211121121112222121111211121222112122222212111111111111111111111111", "positions_angstrom": [[7.958, 3.794, 7.71], [6.33, 8.715, 10.052], [5.118, 6.359, 5.41], [9.864, 5.05, 6.16], [3.185, 8.975, 9.697], [1.152, 3.093, 10.108], [4.446, 3.814, 10.25], [7.156, 9.381, 12.23], [9.252, 0.925, 7.862], [0.346, 1.408, 5.729], [4.176, 2.56, 11.235], [6.62, 9.999, 7.724], [1.799, 3.466, 8.673], [5.679, 4.941, 7.499], [5.818, 0.955, 5.551], [9.844, 6.824, 12.137], [1.825, 1.175, 6.406], [7.087, 7.936, 11.304], [1.164, 7.209, 6.617], [4.845, 2.131, 6.102], [5.746, 4.946, 5.866], [6.03, 3.758, 9.774], [4.227, 6.615, 16.682], [1.703, 10.051, 6.412], [1.837, 8.476, 12.526], [5.776, 7.102, 11.978], [0.04, 1.995, 10.739], [5.31, 4.57, 20.875], [5.318, 7.782, 7.74], [0.31, 5.913, 7.191], [3.46, 8.271, 6.065], [2.592, 8.966, 13.897], [8.858, 8.914, 8.891], [5.643, 9.071, 8.673], [3.961, 7.526, 9.945], [2.117, 8.838, 8.49], [7.311, 4.863, 5.402], [4.976, 3.59, 5.35], [1.847, 2.175, 7.694], [2.095, 8.552, 6.892], [9.193, 7.427, 9.434], [0.724, 7.203, 12.941], [8.024, 0.355, 10.285], [9.296, 1.217, 6.232], [0.606, 1.747, 12.274], [3.357, 3.838, 9.079], [4.357, 10.012, 8.991], [9.771, 6.56, 8.217], [9.156, 2.724, 10.684], [6.4, 3.652, 8.183], [5.002, 7.804, 6.14], [8.697, 2.614, 5.656], [10.274, 7.403, 10.64], [8.28, 0.032, 5.683], [0.054, 0.543, 9.954], [8.918, 0.601, 12.933], [4.266, 5.142, 11.165], [9.174, 0.016, 9.211], [7.679, 0.403, 11.868], [3.019, 7.044, 12.311], [6.719, 10.214, 6.087], [3.318, 1.574, 5.828], [5.481, 2.404, 7.612], [0.521, 9.56, 12.499], [0.043, 0.434, 13.144], [8.514, 4.124, 6.214], [2.472, 9.233, 11.108], [6.064, 8.851, 5.462], [5.657, 5.943, 17.018], [7.849, 6.842, 10.17], [1.253, 4.799, 7.924], [4.278, 6.797, 11.354], [6.298, 2.583, 22.826], [3.898, 9.263, 20.479], [7.762, 2.58, 24.219], [10.364, 3.228, 15.689], [7.57, 10.335, 19.38], [1.045, 6.083, 22.83], [1.045, 9.588, 22.826], [1.048, 2.586, 22.836], [9.02, 9.596, 22.628], [3.809, 7.837, 24.585], [5.874, 6.135, 18.66], [10.444, 4.32, 20.969], [2.263, 10.322, 19.789], [6.615, 4.329, 24.648], [3.772, 9.597, 22.63], [6.013, 0.896, 19.438], [6.87, 9.986, 15.892], [3.807, 4.335, 24.596], [5.185, 7.831, 23.12], [7.767, 6.08, 24.218], [1.378, 0.146, 17.442], [1.37, 7.836, 24.638], [9.023, 2.584, 22.637], [5.179, 0.833, 23.118], [6.537, 6.252, 20.484], [2.283, 3.684, 14.337], [8.195, 5.004, 19.873], [10.429, 0.836, 23.121], [3.709, 2.325, 19.52], [5.982, 1.155, 15.949], [1.188, 8.941, 18.718], [6.62, 7.831, 24.644], [2.085, 9.812, 15.585], [3.194, 0.914, 18.121], [7.767, 9.585, 24.215], [2.617, 6.46, 17.915], [2.347, 2.665, 16.975], [3.701, 0.302, 16.138], [2.517, 6.083, 24.215], [6.294, 9.582, 22.83], [2.516, 2.584, 24.224], [9.055, 4.335, 24.592], [0.579, 6.554, 18.789], [1.363, 0.833, 24.647], [9.757, 0.928, 20.91], [5.614, 4.295, 17.07], [9.576, 2.675, 18.534], [6.902, 2.691, 19.671], [9.054, 0.833, 24.593], [8.109, 7.551, 20.385], [1.838, 8.224, 16.883], [9.804, 6.232, 20.293], [6.612, 0.833, 24.644], [4.594, 10.008, 18.734], [3.805, 0.836, 24.592], [1.366, 4.337, 24.65], [10.432, 7.836, 23.116], [5.029, 3.773, 18.954], [8.987, 9.52, 20.474], [10.431, 4.333, 23.124], [5.073, 0.468, 21.078], [9.022, 6.086, 22.632], [9.059, 7.837, 24.586], [3.774, 6.081, 22.632], [2.516, 9.588, 24.214], [3.772, 2.588, 22.638], [5.179, 4.33, 23.123], [5.263, 7.81, 21.009], [6.296, 6.079, 22.833], [8.942, 2.838, 20.296], [9.806, 9.335, 18.668], [5.272, 1.855, 14.156], [4.576, 1.344, 12.611], [3.001, 1.31, 13.215], [5.218, 1.792, 17.731], [1.657, 4.818, 12.209], [7.588, 2.157, 16.188], [0.487, 0.401, 14.737], [1.503, 3.666, 15.861], [9.83, 5.218, 12.19], [3.3, 4.848, 18.819], [8.214, 4.194, 17.111], [4.754, 10.234, 12.22], [0.037, 8.049, 20.985], [6.922, 6.356, 16.14], [6.602, 1.6, 12.058], [8.327, 7.338, 12.537], [2.426, 3.836, 20.87], [1.518, 5.286, 16.445], [9.336, 0.683, 16.99], [2.874, 7.793, 19.417], [6.779, 8.11, 14.512], [7.771, 4.116, 11.686]]}, "structure_after_r2SCAN": {"cell_angstrom": [10.5, 10.5, 30.0], "elements": "O O O O Si O Si O O O O O Si O O Si Si Si O Si Si O O O Si O Si O O Si O O O Si O O O O O Si Si O O Si O O O O O Si Si O O O O O O Si Si O Si O O O Si Si O O Si O O Si O Hf Hf O O O O O O O O O O O O Hf O O Hf Hf O O O Hf Hf O O Hf O Hf Hf O Hf Hf Hf Hf O O Hf O Hf O O O O O O O O O O Hf O O O O Hf Hf Hf Hf O O O O Hf O Hf O O Hf O O Tc O O Sr O O Tc O O Sr O O O O O Sr O Sr O Sr Sr", "tags": "010011110010000101000110111100010010000011101100100010111111000110101101212112222211122112221222111211121121112222121111211121222112122222212111111111111111111111111", "positions_angstrom": [[7.958, 3.794, 7.71], [6.357, 8.699, 10.024], [5.118, 6.359, 5.41], [9.864, 5.05, 6.16], [3.182, 9.006, 9.699], [1.105, 3.143, 10.082], [4.42, 3.882, 10.223], [6.872, 9.514, 12.216], [9.252, 0.925, 7.862], [0.346, 1.408, 5.729], [4.094, 2.559, 11.106], [6.62, 9.999, 7.724], [1.799, 3.466, 8.673], [5.679, 4.941, 7.499], [5.818, 0.955, 5.551], [9.858, 7.034, 12.154], [1.825, 1.175, 6.406], [7.097, 8.006, 11.332], [1.164, 7.209, 6.617], [4.845, 2.131, 6.102], [5.746, 4.946, 5.866], [6.003, 3.815, 9.769], [4.188, 7.424, 16.506], [1.703, 10.051, 6.412], [1.872, 8.691, 12.561], [5.817, 7.086, 11.953], [-0.09, 2.126, 10.681], [5.308, 5.407, 20.705], [5.318, 7.782, 7.74], [0.31, 5.913, 7.191], [3.46, 8.271, 6.065], [2.591, 9.287, 13.917], [8.858, 8.914, 8.891], [5.643, 9.071, 8.673], [3.93, 7.55, 9.973], [2.117, 8.838, 8.49], [7.311, 4.863, 5.402], [4.976, 3.59, 5.35], [1.847, 2.175, 7.694], [2.095, 8.552, 6.892], [9.193, 7.419, 9.44], [0.768, 7.417, 12.907], [7.898, 0.408, 10.236], [9.296, 1.217, 6.232], [0.44, 1.949, 12.228], [3.34, 3.899, 9.046], [4.357, 10.012, 8.991], [9.771, 6.56, 8.217], [9.061, 2.913, 10.545], [6.4, 3.652, 8.183], [5.002, 7.804, 6.14], [8.697, 2.614, 5.656], [10.336, 7.38, 10.596], [8.28, 0.032, 5.683], [-0.07, 0.622, 10.002], [8.8, 0.654, 12.814], [4.197, 5.188, 11.173], [9.099, 0.035, 9.216], [7.512, 0.47, 11.817], [3.105, 7.214, 12.405], [6.719, 10.214, 6.087], [3.318, 1.574, 5.828], [5.481, 2.404, 7.612], [0.541, 9.768, 12.479], [-0.081, 0.613, 13.056], [8.514, 4.124, 6.214], [2.52, 9.361, 11.115], [6.064, 8.851, 5.462], [5.62, 6.757, 16.888], [7.866, 6.833, 10.196], [1.253, 4.799, 7.924], [4.291, 6.853, 11.397], [6.262, 3.447, 22.646], [3.868, 10.112, 20.325], [7.727, 3.445, 24.038], [10.434, 3.888, 15.519], [7.538, 11.117, 19.152], [1.009, 6.948, 22.649], [1.01, 10.452, 22.646], [1.012, 3.451, 22.655], [8.985, 10.461, 22.448], [3.773, 8.701, 24.405], [5.816, 7.005, 18.508], [10.395, 5.156, 20.783], [2.241, 11.151, 19.606], [6.579, 5.193, 24.468], [3.736, 10.462, 22.449], [5.996, 1.685, 19.239], [6.768, 10.891, 15.699], [3.772, 5.199, 24.415], [5.149, 8.696, 22.939], [7.732, 6.944, 24.037], [1.374, 0.908, 17.24], [1.334, 8.7, 24.458], [8.988, 3.448, 22.456], [5.143, 1.698, 22.938], [6.493, 7.114, 20.325], [2.382, 4.425, 14.273], [8.155, 5.857, 19.669], [10.393, 1.701, 22.94], [3.715, 3.109, 19.308], [5.983, 2.096, 15.73], [1.144, 9.743, 18.594], [6.585, 8.696, 24.464], [2.068, 10.464, 15.445], [3.192, 1.672, 17.917], [7.732, 10.449, 24.034], [2.59, 7.265, 17.819], [2.369, 3.472, 16.874], [3.678, 1.034, 15.937], [2.482, 6.948, 24.034], [6.259, 10.447, 22.649], [2.48, 3.449, 24.043], [9.019, 5.2, 24.412], [0.56, 7.351, 18.648], [1.328, 1.698, 24.467], [9.709, 1.783, 20.718], [5.62, 5.113, 16.94], [9.522, 3.517, 18.335], [6.871, 3.49, 19.513], [9.019, 1.697, 24.413], [8.077, 8.401, 20.253], [1.799, 8.965, 16.777], [9.754, 7.07, 20.144], [6.576, 1.698, 24.464], [4.582, 10.799, 18.561], [3.77, 1.701, 24.411], [1.331, 5.202, 24.47], [10.397, 8.7, 22.936], [5.033, 4.572, 18.825], [8.949, 10.367, 20.29], [10.396, 5.197, 22.944], [5.063, 1.305, 20.891], [8.986, 6.95, 22.452], [9.024, 8.702, 24.405], [3.739, 6.945, 22.452], [2.481, 10.452, 24.033], [3.737, 3.453, 22.457], [5.144, 5.194, 22.943], [5.235, 8.67, 20.831], [6.26, 6.944, 22.653], [8.896, 3.687, 20.105], [9.774, 10.172, 18.483], [5.182, 2.815, 13.938], [4.494, 1.726, 12.726], [2.896, 1.812, 13.309], [5.237, 2.586, 17.525], [1.574, 5.019, 12.051], [7.621, 3.066, 15.869], [0.326, 0.747, 14.636], [1.525, 4.45, 15.75], [9.751, 5.442, 12.388], [3.285, 5.644, 18.669], [8.25, 5.09, 16.888], [4.679, 10.564, 12.883], [0.021, 8.921, 20.772], [6.85, 7.212, 15.989], [6.482, 1.704, 12.049], [8.406, 7.73, 12.415], [2.362, 4.561, 20.66], [1.444, 6.067, 16.33], [9.29, 1.449, 16.768], [2.849, 8.604, 19.284], [5.987, 8.952, 14.582], [7.747, 4.285, 11.729]]}, "run_times": ["melt and quench of 2 cells with the learned potential PET-MAD, 64 runs (165 atoms): 2,570 to 5,866 s each on 4 vCPUs (AMD EPYC, Intel Xeon).", "r²SCAN relaxation, 127 runs (165 atoms): 171 to 1,228 s each on 16 vCPUs (AMD EPYC, Intel Xeon).", "HSE06 single point, 4 runs (165 atoms): 699 to 2,235 s each on 16 vCPUs (AMD EPYC, Intel Xeon)."]}